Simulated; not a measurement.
{"formula": "HfZr2Rh", "space_group": "Cmcm", "property": "plasma frequency and Fermi velocity", "method": {"name": "r²SCAN", "program": "The DFT code and BoltzTraP2 26.3.1", "known_error": "In our tests on 28 metals, its plasma frequencies missed the measured ones by 13% in the median and were mostly too high, most of all in the magnets Fe and FeSn, at 1.7 and 2.6 times the measured."}, "notes": ["BoltzTraP2 interpolated the bands from 599 irreducible k-points. The sums over the Fermi surface are at 300 K, without spin–orbit coupling. The plasma frequency is Drude's, unscreened. All electrons are taken to have one mean free path λ, which isn't calculated. Correlations that make electrons heavier are left out."], "values": {"plasma_frequency_eV": 3.2, "rms_fermi_velocity_1e5_m_per_s": 2.85, "resistivity_times_mean_free_path_1e-16_ohm_m2": 15.1, "lowest_plasma_frequency_eV": 2.94, "highest_plasma_frequency_eV": 3.46, "resistivity_times_mean_free_path_along_best_axis_1e-16_ohm_m2": 14.3, "resistivity_times_mean_free_path_along_worst_axis_1e-16_ohm_m2": 16.7}, "structure": {"cell": {"a": 3.27, "b": 10.742, "c": 9.368}, "sites": [["Hf", "4c", 0, 0.078, 0.25], ["Zr", "8f", 0, 0.369, 0.0485], ["Rh", "4c", 0, 0.7768, 0.25]], "relaxed_in": "r²SCAN", "starting_structure": "a calculated one from the Alexandria database"}, "ground_state": {"method": "r²SCAN", "program": "dft", "energy_above_hull_meV_per_atom": 30, "magnetic_order": "none"}, "notes_on_the_results": {"notes": ["The plasma frequency is 3.46 eV along a, 3.17 along c and 2.94 along b, with a root mean square of 3.20. On their own k-mesh, these sums have 0.99 states per eV and atom at the Fermi level.", "The resistivity times λ is 14.3 × 10⁻¹⁶ Ω m² along a, 14.4 along b and 16.7 along c, with a harmonic mean of 15.1."]}, "run_times": {"this_property": ["r²SCAN single point with band energies (8 atoms, 288 k-points, bands at 96 k-points): 25 s on 4 vCPUs (AMD EPYC).", "r²SCAN single point with band energies, 4 runs (8 atoms, 288 k-points): from 12 s (bands at 238 k-points) to 22 s (bands at 320 k-points) on 16 vCPUs (AMD EPYC), summing to 74 s.", "BoltzTraP2, band interpolation and Boltzmann transport, 3 runs (8 atoms): from 3 s (8 bands, 96 irreducible k-points) to 4 s (9 bands, 599 irreducible k-points) on 4 vCPUs (Intel Xeon), summing to 10 s.", "Together these used 22 vCPU-minutes."]}}